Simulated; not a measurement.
{"formula": "HfRhBi", "space_group": "F-43m", "property": "Seebeck coefficient against doping and temperature", "of": {"carriers": "electrons"}, "method": {"name": "Boltzmann equation at a constant relaxation time, on r²SCAN's bands with spin–orbit coupling", "program": "The DFT code and BoltzTraP2 26.3.1", "known_error": "In our tests on 18 doped crystals with gaps under 1 eV in r²SCAN, it missed 76 measured coefficients by 24 μV/K in the median, and nine in ten by under 100."}, "notes": ["BoltzTraP2 interpolated the bands from 101 k-points that symmetry leaves distinct, and misses further points near the edges by about 2 meV.", "In an intermetallic compound of a transition metal, HSE06 can make the gap far too wide.", "The undoped values hang on the gap, and the coefficient above all on the assumption that electrons and holes have the same relaxation time. At 300 K they hold only for a perfect crystal, since a real one's defects can outnumber so few carriers. At 300 K the coefficient can be tens of μV/K off, since the sums count no state over 18 kT from the Fermi level.", "Each mass is that of one parabolic band with as many electrons and the same conductivity or Seebeck coefficient. Those are of the electrons alone, and count the undoped crystal's own among them.", "While one sign of carrier conducts, the coefficient depends on how the relaxation time changes with energy, and not on its length. The second set of values has scattering in proportion to the density of states, which in doped crystals missed measurements by more, nearly always falling short, and sometimes had the wrong sign.", "Doping only moves the Fermi level in the static crystal's bands, which is crude at 10²¹ per cm³. Phonon drag and polarons are left out, and whether the crystal can be so doped or so heated isn't calculated.", "The remaining notes are on the crystal's structure and ground state.", "The ground state's two gaps alone don't show whether spin–orbit coupling has inverted the bands.", "Without spin–orbit coupling, the gap in r²SCAN of a compound of Pb, Bi or Po can be far wider than the real one, as it is in PbTe and Bi₂Te₃."], "caution": "Some of these results are doubtful; see the notes after them.", "values": {"net_doping_per_cm3": [1e+18, 1e+19, 1e+20, 1e+21], "seebeck_coefficient_microvolt_per_K": {"300 K": [-297, -131, -50, null], "600 K": [-397, -228, -111, -112], "900 K": [-157, -301, -190, -146]}, "seebeck_coefficient_with_scattering_by_density_of_states_microvolt_per_K": {"300 K": [-228, -69, -8, null], "600 K": [-323, -142, -26, 31], "900 K": [-284, -201, -56, 14]}, "conductivity_over_relaxation_time_1e18_per_ohm_m_s": {"300 K": [0.11, 0.94, 5.8, null], "600 K": [0.086, 0.78, 5.6, 37], "900 K": [0.22, 0.66, 5.1, 35]}, "undoped_seebeck_coefficient_microvolt_per_K": {"300 K": -421, "600 K": -144, "900 K": -62}, "undoped_seebeck_coefficient_with_scattering_by_density_of_states_microvolt_per_K": {"300 K": -872, "600 K": -433, "900 K": -283}, "undoped_conductivity_over_relaxation_time_1e18_per_ohm_m_s": {"300 K": 3.6e-05, "600 K": 0.019, "900 K": 0.2}, "undoped_carriers_of_each_sign_per_cm3": {"300 K": 240000000000000.0, "600 K": 1.5e+17, "900 K": 1.9e+18}, "fermi_level_above_the_conduction_band_bottom_eV": {"300 K": [-0.02, 0.06, 0.23, null], "600 K": [-0.11, 0.02, 0.21, 0.49], "900 K": [-0.17, -0.06, 0.16, 0.45]}, "conductivity_mass_in_electron_masses": {"300 K": [0.26, 0.3, 0.48, null], "600 K": [0.34, 0.36, 0.51, 0.76], "900 K": [0.43, 0.45, 0.55, 0.79]}, "seebeck_mass_in_electron_masses": {"300 K": [0.21, 0.23, 0.37, null], "600 K": [0.27, 0.28, 0.44, 2.1], "900 K": [0.4, 0.42, 0.63, 2.0]}, "highest_power_factor_over_relaxation_time_1e10_W_per_m_K2_s": {"300 K": 14, "600 K": 47, "900 K": 75}, "doping_at_that_power_factor_per_cm3": {"300 K": 8e+20, "600 K": 1e+21, "900 K": 1e+21}, "seebeck_coefficient_at_that_power_factor_microvolt_per_K": {"300 K": -68, "600 K": -112, "900 K": -146}, "with_a_coefficient_of_at_least_100_microvolt_per_K": {"highest_power_factor_over_relaxation_time_1e10_W_per_m_K2_s": {"300 K": 1.6}, "doping_at_that_power_factor_per_cm3": {"300 K": 1e+19}, "seebeck_coefficient_at_that_power_factor_microvolt_per_K": {"300 K": -129}}, "gap_of_these_bands_eV": 0.54}, "structure": {"cell": {"a": 6.379}, "sites": [["Hf", "4a", 0, 0, 0], ["Rh", "4c", 0.25, 0.25, 0.25], ["Bi", "4b", 0.5, 0.5, 0.5]], "relaxed_in": "r²SCAN", "starting_structure": "a calculated one, made by putting other elements into a structure from the Materials Project or the Crystallography Open Database and relaxing it with the learned potential PET-OMat"}, "ground_state": {"method": "r²SCAN", "program": "dft", "energy_above_hull_meV_per_atom": 0, "magnetic_order": "none"}, "notes_on_the_results": {"notes": ["The undoped crystal's own electrons and holes change the coefficient by 10 μV/K or more up to 10¹⁸ per cm³ at 600 K and up to 10¹⁹ at 900 K, and the second set's often at heavier doping and lower temperature too. Those values hang on the gap, and on giving electrons and holes the same relaxation time. HSE06 gives these bands a gap of 0.76 eV.", "The bands have a gap of 0.54 eV, against a gap of 0.52 eV without spin–orbit coupling.", "Within 0.3 eV of their bottom, the conduction bands have minima at Γ (one valley).", "A null Seebeck coefficient at one doping is where the Fermi level would lie over 0.5 eV beyond the gap, which wasn't calculated.", "The highest power factor is sought among the dopings of 10¹⁷ to 10²¹ per cm³ that give the coefficient the carriers' own sign, and leave the Fermi level within 0.5 eV of the gap. At 300, 600 and 900 K it is still rising at one of those limits. At 300 K its coefficient is under 100 μV/K in size, so the carriers' own conduction of heat would leave a poor thermoelectric."]}, "run_times": {"this_property": ["r²SCAN+SOC single point with band energies, 4 runs (3 atoms, 7×7×7 k-mesh): from 11 s (bands at 15 k-points) to 19 s (bands at 26 k-points) on 4 vCPUs, summing to 59 s.", "BoltzTraP2, band interpolation and Boltzmann transport (3 atoms, 10 bands, 101 irreducible k-points): 17 s on 4 vCPUs (Intel Xeon).", "BoltzTraP2, band interpolation and search for valleys (3 atoms, 10 bands, 101 irreducible k-points): 13 s on 4 vCPUs (Intel Xeon).", "Together these used 5.9 vCPU-minutes."]}}